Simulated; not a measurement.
{"formula": "Sr3EuRhO6", "space_group": "R-3c", "property": "Mössbauer parameters", "of": {"nucleus": "151Eu"}, "method": {"name": "r²SCAN", "program": "dft", "known_error": "In our tests its isomer shifts missed 26 measured ones by 1.3 mm/s on average, of a range of 14."}, "notes": ["The parameters are for atoms at rest. Velocities are for the γ ray of 21.54 keV. The coupling is eQVzz, for the ground level's tabulated quadrupole moment Q of +903 mb (Stone, IAEA, INDC(NDS)-0833, 2021).", "The isomer shift is against EuF₃, from the density at the nucleus by a straight line that is fitted to the measured shifts of 26 sites. It spreads the shifts of Eu(II) about half as widely again as they are measured. For Eu(III) it has held only in oxides and a fluoride. Beside Cl and Br, r²SCAN left that ion partly divalent, and its shift 4 mm/s too low. We haven't compared this nucleus's calculated couplings with measured ones.", "Spin–orbit coupling is left out, which can move the gradients at and beside Eu. In our tests it moved some heavy elements' by next to nothing, and Bi's in Bi₂Se₃ by over half.", "The gradients are those of the magnetic state, whose order, uneven filling of the orbitals or slight distortion can give a site a gradient or an asymmetry that the structure's symmetry forbids.", "The remaining notes are on the crystal's structure and ground state.", "r²SCAN puts Eu's filled 4f levels too high, which narrows the gap of a compound of divalent Eu or closes it, and its volume can be 5% too small. It also binds trivalent Eu too weakly, by about 0.6 eV for each Eu atom beyond its usual error, in our test against measurement.", "Beside the open 4f shell of trivalent Ce, Eu or Yb, the gap in r²SCAN usually opens at the 4f levels, and was 4 to 8 times too narrow in our tests on five oxides.", "r²SCAN can choose the wrong magnetic order, or give one to a crystal that really has none."], "caution": "The crystal's structure or ground state is in some doubt; see the notes after the results.", "structure": {"cell": {"a": 9.801, "c": 11.447}, "sites": [["Sr", "18e", 0.3695, 0, 0.25], ["Eu", "6a", 0, 0, 0.25], ["Rh", "6b", 0, 0, 0], ["O", "36f", 0.0247, 0.1819, 0.392]], "relaxed_in": "r²SCAN", "starting_structure": "a calculated one from the Materials Project"}, "values": {"sites": {"Eu": {"isomer_shift_mm_per_s": 0.7, "quadrupole_coupling_mm_per_s": null}}}, "ground_state": {"method": "r²SCAN", "program": "dft", "energy_above_hull_meV_per_atom": 0, "magnetic_order": "antiferromagnetic"}, "notes_on_the_results": {"notes": ["At Eu the calculation gives a quadrupole coupling eQVzz of −27.83 mm/s, from Vzz = −22.1 along c and η = 0, with Vzz in 10²¹ V/m².", "No quadrupole coupling is given as a value, since the f shell isn't half full, and this calculation can't be relied on for which of its orbitals are filled.", "No hyperfine field is given, since in our tests at Eu and Gd its contact part was 3 to 8 times the whole measured field.", "The remaining notes are on the crystal's structure and ground state.", "Its Eu has a moment of about 6 μB, which marks it as trivalent, or nearly so. The real trivalent ion has no moment in its ground state, since its orbital moment, which is left out here, cancels its spin. r²SCAN also puts its one empty majority-spin 4f level at or just above the Fermi level, which closes any real gap or makes it far too narrow."]}, "run_times": {"this_property": ["r²SCAN single point with electric field gradients (22 atoms, 128 k-points, spin-polarised): 44 s on 16 vCPUs (AMD EPYC)."]}}